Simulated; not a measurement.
{"material": "amorphous SiO₂/largely crystalline HfO₂ with an oxide layer of 50% Be and 50% V, at 10.9×10¹⁴ cations/cm²", "family": "thinner and thicker dipole layers between amorphous silica and largely crystalline hafnia", "design": {"dopant": "V", "codopant": "Be", "share": 50, "cations": 12}, "added_cations_1e14_per_cm2": {"Be": 5.44, "V": 5.44}, "method": "Learned potentials made this structure. NEP89 quenched the two films, and PET-MAD relaxed them, and then, with every mass set to 25 u, melted the middle of the stack at 5000 K, held it at 3200 K for 4.5 ps, cooled it to 1400 K in 9 ps and then to 100 K, and relaxed it. r²SCAN at 500 eV (PAW, Γ point, dipole correction) then relaxed it for up to 12 steps, towards 0.12 eV/Å. Atoms tagged 0 stayed where the potentials put them, and those tagged 2 moved as one body. The undoped stacks' and crystalline oxides' values were calculated beforehand in the DFT code, with the same PAW files. A threshold shift is the vacuum step of a blank, which is the same stack with a layer of HfO₂, less this stack's. The blank's layer has as many cations as this one. What HSE06 adds to the blank is taken from a blank with eight. No cell was tested for whether bonds still join the silica to the hafnia.", "check_against_measurements": "At this dose the method failed its check. With La, Al and Y, mean shifts from the blank were 0.37 V off, where predicting no shift gives 0.29, though the three came out in the measured order. From the stack with no layer, which wasn't the check's zero, they were 0.20 V off. The measured values were interpolated or scaled from other doses, and the other elements and quantities are unchecked at this one. No measured shift was compared for Be. No measured shift was compared for V.", "limits": "There is no silicon channel, gate metal or fixed charge, and the layer was put at the interface by hand. The potentials have no explicit long-range electrostatics. PET-MAD's energies favour large dipoles more than r²SCAN's do, so it probably exaggerates differences between layers. The slab's free faces can set its gap. The melt's height is fixed by an assumed volume for each oxide, which the added thickness mostly repeats.", "note": "This is one small glass. Its step scatters from glass to glass by 0.6 to 1.2 V, depending on the layer, so only the mean of many is a prediction. A state's shares are as the DFT code divides it among the atoms, and another division would give other shares.", "zero_of_the_shifts": "The blank only adds HfO₂ to HfO₂, which should shift nothing, yet its vacuum step lies 0.41 ± 0.05 V from that of the stack with no layer, for an unknown cause. So the zero of these shifts is unsure by about that much, and those from the blank were mostly more negative than the measured ones. This layer's mean shift is negative from the blank and positive from the stack with no layer, so the calculation doesn't show which way it moves a threshold.", "threshold_shift_of_all_cells_V": {"mean": -0.042, "standard_error": 0.078, "cells": 124, "mean_from_the_stack_with_no_layer": 0.357}, "r2SCAN": {"vacuum_step_hafnia_less_silica_eV": -1.219, "slab_gap_eV": 2.541, "highest_filled_state_shares": {"O": 0.95, "Si": 0.0, "Hf": 0.01, "Be": 0.01, "V": 0.02}, "lowest_empty_state_shares": {"O": 0.28, "Si": 0.0, "Hf": 0.04, "Be": 0.0, "V": 0.68}, "threshold_shift_V": -0.659, "largest_force_left_eV_per_angstrom": 0.386, "dopants": {"Be": {"effective_coordination_number": 3.19, "oxygen_bond_angstrom": 1.565, "share_of_its_oxygens_on_Si": 0.33, "share_of_its_oxygens_on_Hf": 0.22}, "V": {"effective_coordination_number": 3.8, "oxygen_bond_angstrom": 1.722, "share_of_its_oxygens_on_Si": 0.0, "share_of_its_oxygens_on_Hf": 0.58}}, "Si_O_Si_bridges": 46, "oxygens_on_one_Si": 4, "O_O_bonds": 0}, "structure_from_the_learned_potentials": {"cell_angstrom": [10.5, 10.5, 30.0], "elements": "O O O O O O Si O O O O Si O Si O O O O O O Si Si O O O Si O O Si Si O O Si O O O Si Si O O O Si O Si O Si O O O O O Si Si Si O O Si Si O Si O Si O Si O O O Si O O O Si O O O Hf O O O Hf Hf Hf O O O Hf Hf O O O O O O O O O O O Hf O O Hf O Hf O Hf O O Hf Hf O O Hf O O Hf Hf Hf O O O O O Hf Hf Hf O O O O O O Hf O O O Hf Hf O O Hf Hf O O O O O O Be V O O O O V V Be O Be O O Be O O O O O Be Be O O V V V O O O", "tags": "100011010110110101000100011010111101001101001011100110001101101100100010121122221211212212122221111112212112212121122112222121111212211211122212111111111111111111111111111111111", "positions_angstrom": [[0.248, 5.386, 12.583], [0.661, 9.747, 8.194], [6.392, 0.08, 5.929], [7.056, 6.276, 7.818], [8.963, 1.187, 11.817], [6.675, 4.504, 9.835], [3.548, 4.322, 8.44], [0.451, 0.05, 12.557], [1.014, 5.761, 5.571], [1.676, 9.218, 10.616], [6.572, 7.303, 12.199], [2.032, 4.522, 5.87], [3.952, 6.87, 11.764], [6.622, 9.422, 9.921], [0.21, 8.219, 6.076], [8.612, 2.147, 9.494], [8.786, 9.761, 6.918], [3.651, 5.42, 9.602], [6.623, 9.384, 8.343], [3.448, 2.837, 9.088], [7.683, 5.137, 8.749], [5.058, 8.01, 12.027], [4.848, 4.446, 7.471], [6.923, 8.059, 5.993], [3.56, 4.6, 5.218], [10.345, 5.949, 9.507], [4.989, 4.466, 11.747], [0.083, 6.417, 7.982], [1.537, 10.283, 9.444], [8.781, 2.547, 7.943], [7.922, 8.558, 10.388], [2.496, 4.549, 11.765], [1.635, 9.437, 12.234], [2.972, 10.121, 12.654], [0.452, 0.403, 5.815], [0.542, 2.787, 12.058], [10.4, 6.648, 6.372], [6.131, 1.59, 6.496], [0.502, 4.531, 10.025], [9.145, 7.388, 12.546], [1.228, 3.154, 5.421], [0.93, 4.288, 11.599], [7.602, 1.926, 7.055], [0.953, 1.858, 6.382], [0.38, 7.035, 10.567], [5.069, 4.354, 5.864], [8.76, 5.849, 9.727], [5.282, 8.89, 10.678], [6.879, 2.649, 11.573], [2.431, 1.623, 6.991], [10.278, 2.245, 7.436], [0.129, 1.311, 11.599], [7.758, 1.627, 10.757], [3.51, 1.493, 8.183], [5.62, 2.829, 5.544], [5.017, 1.381, 7.649], [7.938, 8.244, 11.981], [6.554, 4.223, 11.47], [8.871, 6.285, 5.886], [3.767, 5.343, 11.226], [0.709, 1.046, 10.109], [7.275, 6.494, 6.227], [7.371, 4.97, 12.603], [0.151, 6.948, 12.179], [2.263, 4.556, 7.482], [8.531, 4.134, 7.811], [6.779, 0.461, 10.335], [10.399, 9.663, 6.748], [6.222, 5.468, 5.472], [3.064, 0.186, 8.992], [1.178, 8.002, 12.857], [7.186, 9.444, 6.808], [4.233, 10.344, 17.334], [4.184, 10.214, 24.77], [4.162, 6.612, 21.089], [9.508, 7.92, 20.698], [9.421, 2.567, 22.768], [7.68, 7.774, 24.724], [7.686, 10.216, 24.773], [5.932, 3.815, 24.352], [5.988, 2.8, 20.628], [7.683, 1.156, 23.248], [7.716, 1.483, 21.04], [0.674, 1.458, 21.148], [4.182, 2.521, 24.72], [6.508, 3.867, 16.752], [4.187, 6.401, 23.247], [9.434, 0.037, 22.959], [4.217, 3.881, 20.795], [4.181, 4.964, 24.778], [5.86, 1.936, 16.61], [2.427, 2.561, 22.767], [0.687, 4.961, 24.782], [9.428, 7.815, 22.767], [5.936, 0.038, 22.955], [7.721, 6.788, 21.063], [9.605, 1.167, 19.269], [8.662, 0.485, 14.683], [2.447, 2.587, 20.565], [6.09, 3.932, 18.869], [0.803, 3.951, 20.639], [5.936, 9.066, 24.345], [5.929, 2.564, 22.764], [4.143, 5.137, 19.184], [7.682, 4.966, 24.782], [9.504, 2.792, 20.634], [7.734, 3.995, 20.828], [0.677, 2.519, 24.723], [9.43, 3.816, 24.357], [5.818, 7.869, 20.67], [5.935, 5.285, 22.963], [8.049, 10.438, 17.365], [7.683, 6.404, 23.252], [4.081, 1.334, 21.05], [5.844, 6.445, 19.276], [2.437, 9.063, 24.345], [0.687, 6.398, 23.25], [7.567, 0.235, 19.273], [0.679, 6.623, 21.138], [2.443, 7.81, 22.76], [7.676, 2.522, 24.725], [4.19, 7.772, 24.718], [9.435, 5.288, 22.97], [2.519, 7.836, 20.555], [4.183, 1.152, 23.245], [10.269, 7.412, 17.158], [2.858, 3.442, 18.74], [6.024, 9.324, 19.307], [0.762, 9.207, 20.64], [0.692, 7.769, 24.717], [8.307, 9.392, 20.498], [2.435, 5.283, 22.96], [9.434, 9.067, 24.35], [3.043, 8.729, 18.784], [4.121, 9.114, 20.993], [0.685, 10.21, 24.776], [7.654, 5.44, 19.295], [4.245, 10.416, 19.426], [0.674, 3.073, 17.148], [2.432, 0.035, 22.956], [0.682, 1.151, 23.25], [2.433, 3.814, 24.353], [0.195, 9.519, 18.224], [5.936, 7.813, 22.76], [3.128, 2.261, 16.375], [2.315, 6.044, 19.439], [10.207, 5.519, 16.557], [5.85, 1.322, 19.25], [8.562, 0.243, 13.193], [0.567, 0.082, 19.446], [9.338, 6.943, 18.934], [5.984, 6.679, 14.547], [7.609, 5.427, 17.327], [9.286, 4.002, 18.88], [8.126, 9.786, 15.787], [3.02, 8.643, 16.79], [5.516, 8.166, 14.859], [4.896, 8.772, 13.442], [1.179, 5.395, 20.29], [2.151, 0.832, 19.209], [9.264, 8.444, 15.844], [2.229, 2.966, 17.398], [5.609, 4.297, 15.053], [6.636, 9.157, 15.436], [8.477, 3.161, 16.347], [3.268, 5.531, 14.639], [4.564, 0.652, 14.592], [6.721, 6.11, 13.333], [4.077, 10.092, 13.624], [4.32, 7.791, 15.963], [4.533, 5.184, 17.168], [4.409, 1.176, 16.178], [9.742, 3.961, 17.15], [4.619, 5.703, 15.436], [1.709, 7.472, 16.953], [2.354, 9.66, 15.76], [7.73, 9.593, 12.757]]}, "structure_after_r2SCAN": {"cell_angstrom": [10.5, 10.5, 30.0], "elements": "O O O O O O Si O O O O Si O Si O O O O O O Si Si O O O Si O O Si Si O O Si O O O Si Si O O O Si O Si O Si O O O O O Si Si Si O O Si Si O Si O Si O Si O O O Si O O O Si O O O Hf O O O Hf Hf Hf O O O Hf Hf O O O O O O O O O O O Hf O O Hf O Hf O Hf O O Hf Hf O O Hf O O Hf Hf Hf O O O O O Hf Hf Hf O O O O O O Hf O O O Hf Hf O O Hf Hf O O O O O O Be V O O O O V V Be O Be O O Be O O O O O Be Be O O V V V O O O", "tags": "100011010110110101000100011010111101001101001011100110001101101100100010121122221211212212122221111112212112212121122112222121111212211211122212111111111111111111111111111111111", "positions_angstrom": [[0.321, 5.44, 12.579], [0.661, 9.747, 8.194], [6.392, 0.08, 5.929], [7.056, 6.276, 7.818], [9.117, 1.085, 11.834], [6.68, 4.414, 9.772], [3.548, 4.322, 8.44], [0.862, 0.18, 12.577], [1.014, 5.761, 5.571], [1.781, 9.209, 10.618], [6.655, 7.232, 12.12], [2.032, 4.522, 5.87], [4.026, 6.85, 11.793], [6.671, 9.413, 9.928], [0.21, 8.219, 6.076], [8.696, 2.15, 9.508], [8.786, 9.761, 6.918], [3.698, 5.396, 9.629], [6.623, 9.384, 8.343], [3.448, 2.837, 9.088], [7.683, 5.137, 8.749], [5.127, 7.987, 12.124], [4.848, 4.446, 7.471], [6.923, 8.059, 5.993], [3.56, 4.6, 5.218], [10.34, 5.985, 9.513], [5.109, 4.457, 11.763], [0.083, 6.417, 7.982], [1.556, 10.263, 9.441], [8.781, 2.547, 7.943], [7.998, 8.556, 10.354], [2.58, 4.545, 11.808], [1.84, 9.386, 12.239], [3.3, 9.651, 12.745], [0.452, 0.403, 5.815], [0.576, 2.841, 12.021], [10.4, 6.648, 6.372], [6.131, 1.59, 6.496], [0.584, 4.619, 10.037], [9.142, 7.402, 12.594], [1.228, 3.154, 5.421], [1.008, 4.339, 11.601], [7.602, 1.926, 7.055], [0.953, 1.858, 6.382], [0.308, 7.117, 10.563], [5.069, 4.354, 5.864], [8.758, 5.834, 9.732], [5.379, 8.902, 10.78], [6.987, 2.583, 11.591], [2.431, 1.623, 6.991], [10.278, 2.245, 7.436], [0.282, 1.324, 11.616], [7.89, 1.576, 10.776], [3.51, 1.493, 8.183], [5.62, 2.829, 5.544], [5.017, 1.381, 7.649], [7.955, 8.251, 11.943], [6.649, 4.15, 11.405], [8.871, 6.285, 5.886], [3.864, 5.326, 11.253], [0.754, 1.037, 10.098], [7.275, 6.494, 6.227], [7.638, 4.911, 12.372], [0.151, 6.994, 12.176], [2.263, 4.556, 7.482], [8.531, 4.134, 7.811], [6.9, 0.447, 10.301], [10.399, 9.663, 6.748], [6.222, 5.468, 5.472], [3.064, 0.186, 8.992], [1.166, 8.035, 12.863], [7.186, 9.444, 6.808], [4.831, 10.066, 17.243], [5.085, 9.817, 24.739], [5.086, 6.247, 21.035], [10.354, 7.546, 20.678], [10.322, 2.17, 22.738], [8.581, 7.377, 24.694], [8.587, 9.819, 24.742], [6.832, 3.418, 24.322], [6.851, 2.371, 20.622], [8.584, 0.759, 23.217], [8.57, 1.033, 21.02], [1.57, 1.078, 21.122], [5.083, 2.124, 24.689], [7.31, 3.482, 16.758], [5.088, 6.004, 23.216], [10.334, -0.36, 22.928], [5.11, 3.504, 20.813], [5.082, 4.567, 24.747], [6.572, 1.612, 16.492], [3.328, 2.164, 22.736], [1.588, 4.564, 24.752], [10.329, 7.418, 22.736], [6.836, -0.359, 22.924], [8.66, 6.289, 21.066], [10.424, 0.713, 19.316], [9.223, 0.082, 14.587], [3.327, 2.224, 20.549], [6.967, 3.555, 18.905], [1.689, 3.581, 20.63], [6.837, 8.669, 24.314], [6.83, 2.167, 22.734], [5.068, 4.782, 19.233], [8.582, 4.569, 24.751], [10.394, 2.387, 20.627], [8.604, 3.546, 20.861], [1.578, 2.122, 24.692], [10.331, 3.419, 24.326], [6.801, 7.57, 20.6], [6.836, 4.888, 22.932], [8.83, 10.13, 17.344], [8.584, 6.007, 23.222], [4.981, 0.949, 21.004], [6.787, 6.102, 19.261], [3.338, 8.666, 24.314], [1.588, 6.001, 23.219], [8.372, -0.198, 19.272], [1.54, 6.248, 21.097], [3.344, 7.413, 22.73], [8.577, 2.126, 24.694], [5.091, 7.375, 24.687], [10.336, 4.892, 22.939], [3.42, 7.448, 20.524], [5.084, 0.755, 23.214], [10.978, 7.003, 17.054], [3.73, 3.121, 18.746], [6.793, 8.943, 19.101], [1.542, 8.836, 20.548], [1.593, 7.372, 24.686], [8.826, 8.798, 20.54], [3.336, 4.886, 22.929], [10.335, 8.67, 24.319], [3.823, 8.387, 18.75], [5.03, 8.732, 20.915], [1.586, 9.813, 24.745], [8.537, 4.992, 19.348], [5.079, 10.047, 19.345], [1.444, 2.791, 17.211], [3.332, -0.362, 22.926], [1.583, 0.754, 23.219], [3.334, 3.418, 24.322], [1.071, 9.26, 18.093], [6.837, 7.416, 22.73], [3.823, 2.044, 16.339], [3.212, 5.674, 19.428], [11.002, 5.15, 16.427], [6.721, 0.94, 19.18], [8.656, 0.136, 13.175], [1.441, -0.279, 19.372], [10.211, 6.622, 18.893], [6.652, 6.478, 14.537], [8.588, 4.94, 17.348], [10.158, 3.62, 18.923], [8.768, 9.441, 15.777], [3.758, 8.334, 16.742], [6.09, 7.915, 14.89], [5.181, 8.466, 13.675], [2.057, 5.024, 20.254], [3.015, 0.519, 19.171], [9.871, 8.07, 15.836], [3.0, 2.716, 17.432], [6.538, 4.011, 15.017], [7.236, 8.883, 15.477], [9.279, 2.71, 16.379], [4.094, 5.133, 14.747], [5.015, 0.416, 14.519], [7.154, 6.067, 13.161], [4.139, 9.645, 14.037], [5.06, 7.408, 16.16], [5.526, 4.805, 17.187], [5.06, 0.924, 16.093], [10.479, 3.634, 17.137], [5.492, 5.343, 15.453], [2.42, 7.224, 16.899], [3.267, 9.198, 15.412], [7.706, 9.604, 12.706]]}, "run_times": ["melt and quench of 2 cells with the learned potential PET-MAD, 64 runs (177 atoms): 2,160 to 5,797 s each on 4 vCPUs (AMD EPYC, Intel Xeon).", "r²SCAN relaxation, 128 runs (177 atoms): 133 to 955 s each on 16 vCPUs (AMD EPYC, Intel Xeon).", "HSE06 single point, 4 runs (177 atoms): 702 to 1,275 s each on 16 vCPUs (AMD EPYC, Intel Xeon)."]}